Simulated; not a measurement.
{"formula": "HfNiRhAl", "space_group": "F-43m", "property": "plasma frequency and Fermi velocity", "method": {"name": "r²SCAN", "program": "The DFT code and BoltzTraP2 26.3.1", "known_error": "In our tests on 28 metals, its plasma frequencies missed the measured ones by 13% in the median and were mostly too high, most of all in the magnets Fe and FeSn, at 1.7 and 2.6 times the measured."}, "notes": ["BoltzTraP2 interpolated the bands from 169 irreducible k-points. The sums over the Fermi surface are at 300 K, without spin–orbit coupling, averaged over magnetic domains. The plasma frequency is Drude's, unscreened. All electrons are taken to have one mean free path λ, which isn't calculated. Correlations that make electrons heavier are left out.", "These are the figures of the magnetic order that is given, and can change much with that order."], "caution": "The crystal's structure or ground state is in some doubt; see the notes after the results.", "structure": {"cell": {"a": 6.173}, "sites": [["Hf", "4a", 0, 0, 0], ["Ni", "4c", 0.25, 0.25, 0.25], ["Rh", "4d", 0.75, 0.75, 0.75], ["Al", "4b", 0.5, 0.5, 0.5]], "relaxed_in": "r²SCAN", "starting_structure": "a calculated one from the Open Quantum Materials Database"}, "values": {"plasma_frequency_eV": 1.98, "rms_fermi_velocity_1e5_m_per_s": 2.58, "resistivity_times_mean_free_path_1e-16_ohm_m2": 35.0}, "ground_state": {"method": "r²SCAN", "program": "dft", "energy_above_hull_meV_per_atom": 54, "magnetic_order": "antiferromagnetic"}, "notes_on_the_results": {"notes": ["On their own k-mesh, these sums have 0.33 states per eV and atom at the Fermi level.", "The remaining notes are on the crystal's structure and ground state.", "Only some starts reach its moments, and DFT often gives such a metal moments that the real one lacks, so this one's may not be real."]}, "run_times": {"this_property": ["r²SCAN single point with band energies, 3 runs (8 atoms, 2,048 k-points, spin-polarised): from 28 s (bands at 88 k-points) to 48 s (bands at 320 k-points) on 16 vCPUs (AMD EPYC), summing to 1.8 min.", "BoltzTraP2, band interpolation and Boltzmann transport, 2 runs (8 atoms, 8 bands): 4 s (88 irreducible k-points) and 5 s (169 irreducible k-points) on 4 vCPUs (AMD EPYC).", "Together these used 29 vCPU-minutes."]}}